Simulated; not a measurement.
{"formula": "La4N2Te3", "space_group": "C2/c", "property": "Bader charges", "method": {"name": "r²SCAN+rVV10, with Bader's analysis of the density", "program": "our DFT code", "known_error": "In our tests on over 100 crystals, our DFT code's and VASP's mean charges of an element differed by 0.01 e in the median, and by about 0.3 e at most, in perchlorates, where our DFT code's match a calculation with all the electrons."}, "notes": ["A Bader charge is not an oxidation state: in a salt it's usually smaller, and in an alloy it also counts how the atoms share the space.", "Our own script averages the atoms' charges, and gives any maximum of the density on a bond between two like atoms of a non-metal or metalloid to those atoms.", "The values leave out spin–orbit coupling.", "The remaining notes are on the crystal's structure and ground state.", "The gap in r²SCAN+rVV10 is typically 20 to 30% too narrow, by our tests."], "caution": "The crystal's structure or ground state is in some doubt; see the notes after the results.", "values": {"mean_charges_e": {"La": 1.79, "N": -1.71, "Te": -1.25}, "mean_basin_volumes_Å3": {"La": 22.7, "N": 17.5, "Te": 44.2}}, "structure": {"cell": {"a": 14.051, "b": 10.734, "c": 6.862, "beta": 92.13}, "sites": [["La", "8f", 0.1316, 0.1902, 0.0259], ["La", "8f", 0.1724, 0.4302, 0.5918], ["N", "8f", 0.2087, 0.3748, 0.9225], ["Te", "4e", 0, 0.4059, 0.25], ["Te", "8f", 0.115, 0.1319, 0.5431]], "relaxed_in": "r²SCAN+rVV10", "starting_structure": "a guess, made by putting other elements into another crystal's structure, and relaxing or resizing it with learned potentials"}, "ground_state": {"method": "r²SCAN+rVV10", "program": "our DFT code", "energy_above_hull_meV_per_atom": 29, "magnetic_order": "none"}, "notes_on_the_results": {"notes": ["The remaining notes are on the crystal's structure and ground state.", "The crystal lies 29 meV per atom above another structure of this formula, one from the Materials Project in space group Pnma."]}, "run_times": {"this_property": ["Our DFT code, r²SCAN+rVV10 single point with Bader charges (18 atoms, 90 k-points): 25 s on 16 vCPUs (Intel Xeon)."]}}